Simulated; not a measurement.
{"formula": "BiScIn2S6", "space_group": "P2_1/m", "property": "effective masses", "method": {"name": "r²SCAN+rVV10 without spin–orbit coupling or phonons, as the bare bands' conductivity masses, averaged over each edge's carriers at 300 K", "program": "The DFT code and BoltzTraP2 26.3.1", "known_error": "Without spin–orbit coupling, masses in compounds of Tl, Pb, Bi, Po or At can be far off, and in our tests on two lead chalcogenides were about four times the measured ones or more."}, "notes": ["By the lengths of its bonds it only just counts as layered, so the mass within its layers needn't be that of separate sheets.", "A carrier's mass is the harmonic mean over directions.", "The distance to the next band is the least at one k-point, among the states within 0.1 eV of the edge.", "Spin–orbit coupling on its heavy atoms can change the masses markedly.", "Coordinates of k are in the reciprocal axes of the conventional cell.", "The remaining notes are on the crystal's structure and ground state.", "Without spin–orbit coupling, the gap in r²SCAN+rVV10 of a compound of Pb, Bi or Po can be far wider than the real one, as it is in PbTe and Bi₂Te₃.", "With spin–orbit coupling a gap in r²SCAN+rVV10 is usually too narrow, so it needn't be nearer the real one than the gap without."], "caution": "The crystal's structure or ground state is in some doubt; see the notes after the results.", "values": {"electron_mass_mₑ": 0.78, "electron_masses_by_direction_mₑ": {"at 8° from a": 0.46, "along b": 0.85, "at 8° from the normal to the ab plane": 2.0}, "electron_mass_within_layers_mₑ": 0.91, "electron_density_of_states_mass_mₑ": 1.9, "effective_density_of_conduction_states_at_300_K_per_cm3": 6.5e+19, "conduction_bottom_at": "near k = (0.48, 0.4, −0.34)", "distance_to_the_next_conduction_band_eV": 0.1, "hole_mass_mₑ": 0.98, "hole_masses_by_direction_mₑ": {"along a": 0.6, "along b": 0.77, "normal to the ab plane": 9.8}, "hole_mass_within_layers_mₑ": 1.2, "hole_density_of_states_mass_mₑ": 2.8, "effective_density_of_valence_states_at_300_K_per_cm3": 1.2e+20, "valence_top_at": "near k = (0.48, 0.14, −0.09)", "distance_to_the_next_valence_band_eV": 0.05}, "structure": {"cell": {"a": 11.284, "b": 3.818, "c": 12.759, "beta": 115.91}, "sites": [["Bi", "2e", 0.2114, 0.25, 0.1094], ["Sc", "2e", 0.1802, 0.25, 0.6107], ["In", "2e", 0.5974, 0.25, 0.1416], ["In", "2e", 0.9804, 0.25, 0.752], ["S", "2e", 0.0183, 0.25, 0.3935], ["S", "2e", 0.2332, 0.25, 0.8258], ["S", "2e", 0.5734, 0.25, 0.9182], ["S", "2e", 0.6722, 0.25, 0.3698], ["S", "2e", 0.7435, 0.25, 0.7293], ["S", "2e", 0.9682, 0.25, 0.0921]], "relaxed_in": "r²SCAN+rVV10", "starting_structure": "a calculated one from the Open Quantum Materials Database"}, "ground_state": {"method": "r²SCAN+rVV10", "program": "dft", "energy_above_hull_meV_per_atom": 76, "magnetic_order": "none"}, "notes_on_the_results": {"notes": ["The remaining notes are on the crystal's structure and ground state.", "The crystal's relaxation moved far from the starting structure."]}, "run_times": {"this_property": ["r²SCAN+rVV10 single point with band energies, 6 runs (20 atoms, 18 k-points): from 12 s (bands at 39 k-points) to 49 s (bands at 320 k-points) on 16 vCPUs (AMD EPYC), summing to 3.0 min.", "r²SCAN+rVV10 single point with band energies (20 atoms, 18 k-points, bands at 2 k-points): 15 s on 4 vCPUs (AMD EPYC).", "BoltzTraP2, band interpolation and Boltzmann transport (20 atoms, 10 bands, 648 irreducible k-points): 23 s on 4 vCPUs (Intel Xeon).", "Together these used 51 vCPU-minutes."]}}